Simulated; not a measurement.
{"formula": "Ca2ScIrO6", "space_group": "C2/m", "property": "magnetic ground state among collinear orders", "method": {"name": "r²SCAN", "program": "dft", "known_error": "On oxides and halides that come out as metals without a U in our tests, it told rightly whether a magnet has a net moment or is an antiferromagnet in 25 of 44, and gave moments to 32 of 38 that have no magnetic order. Its competing phases and elements may have used any of our builds. Put on one zero, their energies agreed within 0.13 meV per atom in nine of ten, but about one magnetic run in fifty ended in another state."}, "notes": ["The moments are spins alone, and a site's is that within a sphere whose radius is about 0.4 of its atom's shortest bond. That holds only a third to three quarters of a 4d or 5d ion's spin.", "A label such as O1 counts that element's sites, in the structure's order.", "The values with spin–orbit coupling rest on a further run, with no atom moved and the spins started along c. All the others leave it out.", "Without a U, r²SCAN can turn an insulating oxide or halide with moments into a metal.", "The magnetic orders were compared without spin–orbit coupling, which is strong on Ir, and can change which is lowest.", "r²SCAN can give a metal moments that are too large, or that the real one lacks, and can choose the wrong order."], "caution": "Some of these results are doubtful; see the notes after them.", "values": {"magnetic_order": "ferromagnetic", "kind_of_order_is_decided_in_this_method": true, "net_moment_μB_per_formula_unit": 2.0, "magnetisation_T": 0.19, "site_moments_μB": {"Ir": 0.84, "O1": 0.15, "O2": 0.11}, "spin_polarisation_at_fermi_level_percent": -100, "whole_band_gap_of_the_insulating_spin_eV": 2.96, "with_spin_orbit": {"sizes_of_spin_moments_μB": {"Ir": 0.73, "O": 0.11}, "net_spin_moment_μB_per_formula_unit": 1.75}, "without_it_on_the_same_k_points": {"sizes_of_spin_moments_μB": {"Ir": 0.84, "O": 0.13}, "net_spin_moment_μB_per_formula_unit": 2.0}, "list_of_orders": [{"order": "parallel spins", "energy_meV_per_magnetic_atom": 0}, {"order": "spins opposed in none of the Ir–Ir pairs at 5.50 Å and 3/8 at 5.55 Å", "energy_meV_per_magnetic_atom": 13.4}, {"order": "spins opposed in none of the Ir–Ir pairs at 5.50 Å and 3/4 at 5.55 Å", "energy_meV_per_magnetic_atom": 31}, {"order": "spins opposed in all of the Ir–Ir pairs at 5.50 Å and 1/4 at 5.55 Å", "energy_meV_per_magnetic_atom": 35}]}, "structure": {"cell": {"a": 9.492, "b": 5.552, "c": 5.561, "beta": 125.12}, "sites": [["Ca", "4i", 0.2477, 0, 0.7283], ["Sc", "2a", 0, 0, 0], ["Ir", "2d", 0, 0.5, 0.5], ["O", "4i", 0.2602, 0, 0.1605], ["O", "8j", 0.0555, 0.2547, 0.3129]], "relaxed_in": "r²SCAN", "starting_structure": "a calculated one, made by putting other elements into a structure from the Materials Project or the Crystallography Open Database and relaxing it with the learned potential PET-OMat"}, "ground_state": {"method": "r²SCAN", "program": "dft", "energy_above_hull_meV_per_atom": 21}, "notes_on_the_results": {"notes": ["By their coarse meshes of k-points, the list's energies can be several meV off.", "The polarisation is averaged over about 0.1 eV, and is negative since it favours the minority spin.", "The crystal lies 21 meV per atom above another structure of this formula, one from Alexandria in space group P2_1/c.", "This is the lowest state found from eight collinear starts. The list's distances and energies, per Ir, are from rougher runs with fewer k-points, on the structure relaxed from parallel spins. With the two compared states relaxed and with the full k-points, the best other state of short period (spins opposed in all of the pairs at 5.50 Å and half at 5.55 Å) lies 17.7 meV per Ir higher. An order that turns over less often, as with two layers up and two down, or unevenly, as with one spin in four, lies closer to parallel spins, at +13.4 meV per Ir in the rougher runs, but isn't counted as the best other state. The list leaves out further states, from +42 up.", "It is a half-metal, with its gap in the majority spin.", "By the formula's charges, its Ir has four 5d electrons, and in an octahedron spin–orbit coupling usually leaves such an ion with no moment (J = 0). So the real crystal may well have no moments on Ir, and no order of them. In our tests K₂OsBr₆ and Ba₂YIrO₆ kept their moments even with the coupling, though both are really non-magnetic (Warzanowski et al., doi:10.1103/PhysRevB.108.125120, 2023; and Hammerath et al., arXiv:1707.06027, 2017)."]}}